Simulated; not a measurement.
{"step": "CH2CCH2* → CH2CCH* + H*", "face": "IrAl(110)", "about": "Part of a network of reactions for the thermal atomic layer deposition of IrAl on itself. The slab was cut from the crystal at rev-vdW-DF2's lattice (a = 3.006 Å), and is 6.5 Å thick, with its lowest 50% of atoms held and Al and Ir outermost. In rev-vdW-DF2 it had the lowest surface energy, by only 1 to 3%, of 8 endings of 5 low-index faces that aren't polar, each in its smallest cell, at chemical potentials midway between those of the film's equilibria with its two neighbouring solids. In rev-vdW-DF2's tests of this slab with Cl, CO and an adatom, a finer k-mesh than the energies' moved an energy of adsorption by up to 0.04 eV (2.2%), a wider cell (where the site was the same) by 0.02 eV (1.0%), and more held layers by 0.08 eV (4.1%), where the percentages are of those energies' mean size.", "method": "Plane-wave PAW DFT in our DFT code. rev-vdW-DF2 made the structures and vibrations, from starts that learned potentials proposed, and r²SCAN+rVV10, optB88-vdW and RPBE are single points on those structures. optB88-vdW is close kin to rev-vdW-DF2, so their agreement shows little, and RPBE has no dispersion, so it binds large fragments too weakly. A star marks what is adsorbed. Each fragment is alone in its cell on a clean face, where a film that grows is crowded and rough. Energies are electronic, with no zero-point energy unless they say so. The slab is Al32Ir32, with its lowest 32 atoms held, in a cell of 1.02 nm² by 22.5 Å, with a dipole correction. Its k-mesh is 2×2 shifted for structures and 3×3 for energies, which are extrapolated from a Gaussian smearing of 0.2 eV. Each energy had a search for lower electronic states. rev-vdW-DF2's also tested for a magnet, and the other methods have spin only where it found one. Wavenumbers are with the slab held still, so by the reduced mass the stretch of a bond to one of its atoms is too low, by up to about half where that atom is much the lighter. Reactants and products are each at their lowest found, and apart, from runs that aren't among those timed here. Free molecules and solids were relaxed in rev-vdW-DF2 too, in cells and meshes of their own, and each method has one cutoff for them and the slab. Atoms count as bonded within 1.22 times the sum of their covalent radii plus 0.1 Å, and hollows of different stacking aren't told apart.", "search": "The learned potential PET-MAD began 18 scans and 40 guesses with the bonds half made, and refined the lowest, which it also tried at 24 other places. Another learned potential climbed from 32 copies of the lowest tops. DFT tried 3 of the lowest paths, and a lower one may exist. Moves between sites and conformers are taken to be faster than the step. One calculator jumped between all these structures, which is the likely cause of any warning on its trajectory's energy.", "known_errors": ["Against 15 barriers of small molecules on Ru, Rh, Ir and NiAl, derived from measurements (three are those of functionals that match molecular beams, one of them RPBE), the mean absolute error was 0.41 eV (46% of the mean size) in rev-vdW-DF2, 0.50 (55%) in r²SCAN+rVV10, 0.35 (39%) in optB88-vdW and 0.16 (18%) in RPBE. On average rev-vdW-DF2 put the 7 from the gas 0.56 eV (77%) too low, the 5 splittings on the surface 0.29 eV (31%) too low and the 3 recombinations 0.28 eV (22%) too high. In rev-vdW-DF2, 29 differences between them of over 0.2 eV (0.87 on average) were 58% off, and 86% had the right sign. So rev-vdW-DF2 missed our pass mark (0.2 eV and 25%, with differences under 50% off and 85% right in sign). RPBE met it. Trends between faces are barely tested. No measured case had a halogen, a precursor or a large ligand, or was on Mo or a silicide.", "A random 162 steps were searched again on PET-MAD alone, about three times as hard and from another seed. In rev-vdW-DF2 its top was over 0.1 eV lower (about 14% of a typical barrier) in 24, and that much higher in 11. Only 10 of the lower ones were converged saddles that lead to the products, and those were at most 0.5 eV lower.", "As a test of the program alone, VASP made r²SCAN+rVV10 single points on the same structures for 1099 steps of smaller fragments without spin. Its barriers differed from our DFT code's by a mean 0.004 eV (0.6% of their mean size), and by at most 0.03."], "outcome": "The top is a saddle that was converged on DFT's forces, with a negative curvature along its mode. DFT relaxations from its two sides gave the structures before and after it. Those could stop at 0.05 eV/Å, so either may be a shelf and no true minimum.", "top_above_the_reactants_eV": {"rev-vdW-DF2": 0.58, "r²SCAN+rVV10": 0.44, "optB88-vdW": 0.73, "RPBE": 0.54, "range": "0.29 eV, 51% of their mean size (0.29 eV without RPBE)"}, "top_above_the_free_molecule_eV": {"rev-vdW-DF2": -1.22, "r²SCAN+rVV10": -1.57, "optB88-vdW": -0.99, "RPBE": -0.27, "range": "1.30 eV, 128% of their mean size (0.58 eV without RPBE)", "signs": "agree"}, "reaction_energy_eV": {"rev-vdW-DF2": -0.72, "r²SCAN+rVV10": -0.95, "optB88-vdW": -0.57, "RPBE": -0.72, "range": "0.38 eV, 51% of their mean size (0.38 eV without RPBE)", "signs": "agree"}, "rates": {"about": "By transition-state theory, at kT/h over the highest in free energy of the top and the two sides, with no tunnelling, diffusion or count of equivalent paths. Where two fragments meet, a constant is per site, and is to be multiplied by both coverages. The adsorbate's atoms vibrate harmonically on a rigid slab, with imaginary modes and those under 50 cm⁻¹ raised to that, which understates the entropy of what is loosely bound.", "°C": [200, 300, 400], "forward": {"rev-vdW-DF2_zero_point_change_to_the_top_eV": -0.15, "rev-vdW-DF2_prefactor_over_the_top_at_300_°C_per_s": "5.5e+12", "log10_rate_constant_per_s": {"rev-vdW-DF2": [8.1, 9.0, 9.6], "r²SCAN+rVV10": [9.6, 10.2, 10.6], "optB88-vdW": [6.4, 7.6, 8.4], "RPBE": [8.4, 9.2, 9.8], "range": [3.2, 2.6, 2.2], "range_without_RPBE": [3.2, 2.6, 2.2]}}, "backward": {"rev-vdW-DF2_zero_point_change_to_the_top_eV": -0.01, "rev-vdW-DF2_prefactor_over_the_top_at_300_°C_per_s": "3.2e+12", "log10_rate_constant_per_s": {"rev-vdW-DF2": [-1.1, 1.3, 2.9], "r²SCAN+rVV10": [-2.1, 0.4, 2.2], "optB88-vdW": [-1.3, 1.1, 2.8], "RPBE": [-0.8, 1.5, 3.2], "range": [1.3, 1.1, 1.0], "range_without_RPBE": [1.0, 0.9, 0.7]}}, "from_the_gas": {"about": "Of an ideal gas that is trapped at every collision, and then either leaves or takes this step, on 15 sites a nm².", "collisions_per_site_and_s_at_10_Pa": [13000.0, 12000.0, 11000.0], "log10_chance_per_collision": {"rev-vdW-DF2": [0.0, 0.0, 0.0], "r²SCAN+rVV10": [0.0, 0.0, 0.0], "optB88-vdW": [0.0, 0.0, 0.0], "RPBE": [-1.5, -2.0, -2.3], "range": [1.5, 2.0, 2.3], "range_without_RPBE": [0.0, 0.0, 0.0]}}}, "in_rev-vdW-DF2": {"apart": {"CH2CCH2*": "C to 1 Ir (×2); C to 1 Al", "CH2CCH*": "C to 2 Al and 1 Ir (×2); C to 1 Ir", "H*": "H to 1 Ir"}, "along_the_path": {"before": {"eV_against_the_top_on_the_structures_mesh": -0.02, "parting_C5–H6_Å": 1.18, "bonded": "C to 1 Ir; C to 1 Al and 1 Ir (×2); H to 1 Ir"}, "top": {"eV_against_the_top_on_the_structures_mesh": 0.0, "parting_C5–H6_Å": 1.33, "bonded": "C to 1 Ir; C to 2 Al and 1 Ir; C to 1 Al and 1 Ir; H to 1 Ir"}, "after": {"eV_against_the_top_on_the_structures_mesh": -1.22, "parting_C5–H6_Å": 2.51, "bonded": "C to 1 Ir; C to 2 Al and 1 Ir (×2); H to 1 Ir"}}, "at_the_top": {"bonds_to_the_slab_Å": {"C1–Ir(s)": [2.19], "C4–Ir(s)": [2.05], "C4–Al(s)": [2.32, 2.46], "C5–Al(s)": [2.26], "C5–Ir(s)": [2.27], "H6–Ir(s)": [1.72]}, "own_bonds_Å": {"C1–H2": 1.09, "C1–H3": 1.09, "C1–C4": 1.43, "C4–C5": 1.39, "C5–H6": 1.33, "C5–H7": 1.1}, "bader_charge_e": -0.7, "bader_charges_e": {"C1": -0.09, "H2": 0.05, "H3": 0.05, "C4": -0.48, "C5": -0.37, "H6": 0.05, "H7": 0.08}, "work_function_eV": {"clean": 5.22, "with_it": 4.53}, "d_band_centre_of_the_bonded_atoms_when_clean_eV": -1.69, "largest_move_of_a_slab_atom_Å": 0.24, "wavenumbers_cm-1": "376i 151 232 264 318 417 425 511 681 727 905 936 974 1012 1213 1380 1446 1727 3002 3009 3081", "structure_Å": "C1 0.00 0.00 2.08; H2 -0.33 -0.97 2.47; H3 0.79 0.49 2.66; C4 -0.95 0.84 1.42; C5 -2.20 1.42 1.59; H6 -2.50 2.70 1.43; H7 -2.70 1.25 2.55; Ir(s) 0.23 0.11 -0.09; Al(s) -2.45 -0.05 -0.11; Al(s) -0.47 2.66 -0.17; Ir(s) -3.19 2.52 -0.13"}}, "notes": ["No barrier was sought between the gas and its adsorbed state."], "run_times": ["a search for a fragment's poses with the learned potential PET-MAD (71 atoms): 337 s on 16 vCPUs (Intel Xeon).", "a search for a step's saddles with the learned potential PET-MAD (71 atoms): 245 s on 16 vCPUs (AMD EPYC).", "rev-vdW-DF2 search for a saddle and its ends in our DFT code, with the learned potential PET-MAD choosing the steps (71 atoms): 540 s on 16 vCPUs (AMD EPYC).", "rev-vdW-DF2 relaxation of a slab in our DFT code (64 atoms): 18 s on 16 vCPUs (AMD EPYC).", "rev-vdW-DF2 single point on a slab in our DFT code, with a search for lower electronic states, 3 runs (64 to 71 atoms): 18 to 319 s each on 16 vCPUs (AMD EPYC, Intel Xeon).", "r²SCAN+rVV10 single point on a slab in our DFT code, with a search for lower electronic states, 2 runs (64 to 71 atoms): 67 to 125 s each on 16 vCPUs (AMD EPYC, Intel Xeon).", "optB88-vdW single point on a slab in our DFT code, with a search for lower electronic states, 2 runs (64 to 71 atoms): 24 to 125 s each on 16 vCPUs (AMD EPYC, Intel Xeon).", "RPBE single point on a slab in our DFT code, with a search for lower electronic states, 2 runs (64 to 71 atoms): 18 to 28 s each on 16 vCPUs (AMD EPYC, Intel Xeon).", "searches for saddles and their ends with a learned potential, and not DFT (71 atoms): 5 s on one shared H100.", "rev-vdW-DF2 force constants of an adsorbate by finite differences in our DFT code, 2 runs (71 atoms): 139 to 387 s each on 16 vCPUs (AMD EPYC, Intel Xeon)."]}